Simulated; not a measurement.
{"formula": "CoBO3", "space_group": "P-1", "property": "band gap and magnetic moments under pressure", "method": {"name": "r²SCAN+U (U = 2.3 eV on Co), from cells of slightly less and more volume with the shape and atoms relaxed, at 0 K", "program": "dft", "known_error": "In our tests of r²SCAN on nine mostly stiff crystals without moments, the gap's dE/d ln V was on average 1.0 eV from the measured one and its dE/dP 7 meV per GPa, though a soft crystal's error per GPa can be many times that, and those tests say nothing of a magnet's slopes."}, "notes": ["The remaining notes are on the crystal's structure and ground state.", "In our tests on oxides, the gap in r²SCAN with a U missed measured ones by 0.5 eV on average, and was about as often too wide as too narrow.", "r²SCAN+U can choose the wrong magnetic order, or give one to a crystal that really has none."], "caution": "Some of these results are doubtful; see the notes after them.", "values": {"gap_slope_with_pressure_meV_per_GPa": 19.5, "gap_slope_with_log_volume_eV": -0.97, "least_direct_gap_slope_with_log_volume_eV": -0.91, "log_moment_slope_with_log_volume": 0.04, "hydrostatic_bulk_modulus_GPa": 49.8}, "structure": {"cell": {"a": 4.795, "b": 5.232, "c": 5.464, "alpha": 88.87, "beta": 73.07, "gamma": 65.32}, "sites": [["Co", "2i", 0.0596, 0.3487, 0.239], ["B", "2i", 0.3796, 0.7094, 0.2422], ["O", "2i", 0.1914, 0.9798, 0.2137], ["O", "2i", 0.237, 0.5515, 0.3861], ["O", "2i", 0.2937, 0.4076, 0.8804]], "relaxed_in": "r²SCAN+U (U = 2.3 eV on Co)", "starting_structure": "a calculated one from the Alexandria database"}, "ground_state": {"method": "r²SCAN+U", "program": "dft", "energy_above_hull_meV_per_atom": 114, "band_gap_eV": 2.0, "magnetic_order": "antiferromagnetic", "kind_of_order_is_decided_in_this_method": false}, "notes_on_the_results": {"notes": ["With 2% less and more volume (steps of 0.02 in ln V), and the shape and atoms relaxed, in the same magnetic order, the pressure changes by +0.96 and −1.04 GPa, which is a bulk modulus of 49.8 GPa. Each 1% of volume changes a by 0.35%, b by 0.55% and c by 0.29%, and the angles too.", "The r²SCAN+U gap changes by +17 meV when squeezed and by −22 meV when stretched, so dE/d ln V is −0.97 eV and dE/dP is 19.5 meV per GPa.", "The least direct gap changes by +15 meV when squeezed and by −22 meV when stretched, so its dE/d ln V is −0.91 eV and its dE/dP is 18.3 meV per GPa.", "The integral of the spin density's size, which is 0.76 μB per atom, changes by −0.08% when squeezed and by +0.09% when stretched, so d ln m/d ln V is 0.04.", "A slope of under 1 eV in the volume is within the method's error, so even its sign is unsure.", "The remaining notes are on the crystal's structure and ground state.", "Another structure of this formula, one built by analogy with a form of FeBO₃, in space group R-3c, lies 64 meV per atom below the crystal."]}, "run_times": {"this_property": ["r²SCAN+U relaxation in a fixed cell, 11 runs (20 atoms, 168 k-points, spin-polarised): from 18 s (3 steps) to 75 s (6 steps) on 16 vCPUs, summing to 9.7 min.", "r²SCAN+U single point with band energies, 3 runs (20 atoms, 168 k-points, spin-polarised): from 18 s (bands at 81 k-points) to 34 s (bands at 82 k-points) on 16 vCPUs, summing to 82 s.", "Together these used 2.9 vCPU-hours."]}}